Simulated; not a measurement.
{"formula": "Cu2O(SO4)", "space_group": "C2/m", "property": "relaxed structure and ground state", "method": {"name": "MS2", "program": "VASP 6.6.1", "in_general": "The crystal is relaxed with density functional theory in VASP, a plane-wave PAW code, using MS2, a meta-GGA functional, with spin. DFT starts from a learned potential's guess (PET-MAD or PET-OMat) where that lies near the starting structure, and from the starting structure too where the guess goes far. A few collinear magnetic orders are tried wherever a moment survives, and the relaxation keeps the starting symmetry unless such an order lowers it. All this is at 0 K, for perfectly ordered crystals, without zero-point energy, spin–orbit coupling, a Hubbard U or long-range dispersion forces. VASP gives the energies, forces and stresses, and our own optimiser moves the atoms and the cell, with the stress corrected for the finite cutoff. In our tests, runs on one structure settled in states up to 0.17 eV per atom apart, and volumes were up to 8% too small."}, "structure": {"cell": {"a": 9.437, "b": 6.313, "c": 7.735, "beta": 123.21}, "sites": [["Cu", "4e", 0.25, 0.25, 0], ["Cu", "4i", 0.0754, 0, 0.2181], ["S", "4i", 0.4017, 0, 0.683], ["O", "4i", 0.1493, 0, 0.0201], ["O", "4i", 0.3018, 0, 0.4556], ["O", "4i", 0.2989, 0, 0.7701], ["O", "8j", 0.0139, 0.3076, 0.7507]], "relaxed_in": "MS2", "starting_structure": "a measured one from the Crystallography Open Database", "before_relaxation": {"space_group": "C2/m", "cell": {"a": 9.37, "b": 6.319, "c": 7.639, "beta": 122.34}, "sites": [["Cu", "4e", 0.25, 0.25, 0], ["Cu", "4i", 0.0721, 0, 0.2182], ["S", "4i", 0.3976, 0, 0.6843], ["O", "4i", 0.1514, 0, 0.0217], ["O", "4i", 0.2947, 0, 0.4593], ["O", "4i", 0.2962, 0, 0.7768], ["O", "8j", 0.0084, 0.3094, 0.7502]]}}, "values": {"volume_Å3_per_atom": 12.05, "density_g_per_cm3": 4.12, "formation_energy_eV_per_atom": -0.983, "band_gap_eV": 0.96, "least_direct_gap_eV": 1.08, "magnetic_order": "ferrimagnetic", "net_spin_moment_μB_per_formula_unit": 0.0, "largest_atomic_spin_moment_μB": 0.68}, "measured": ["Measured at an unlisted temperature: a = 9.370 Å, b = 6.319 Å, c = 7.639 Å and β = 122.34° (Effenberger, Monatshefte für Chemie - Chemical Monthly, 1985; COD 9009694). The relaxed volume is 0.9% larger. In the measured cell, the relaxed fractional coordinates put every atom within 0.09 Å of its measured place."], "notes_on_the_results": {"notes": ["Relaxed Cu₂O(SO₄): space group C2/m, 16 atoms in the primitive cell, 12.05 Å³ per atom, 4.12 g/cm³", "Neighbours: Cu1 has 6 O (2 at 1.89, 2 at 2.03 and 2 at 2.60 Å). Cu2 has 5 O at 1.90 to 2.18 Å [distorted CuO₅ trigonal bipyramid]. S has 4 O (1 at 1.45, 1 at 1.47 and 2 at 1.50 Å). O1 has 4 Cu (2 at 1.89, 1 at 1.90 and 1 at 2.00 Å). O2 has 1 S at 1.47 Å and 1 Cu at 1.91 Å (S–O–Cu 143°). O3 has 1 S at 1.45 Å and 2 Cu at 2.60 Å. O4 has 1 S at 1.50 Å and 2 Cu at 2.03 and 2.18 Å. The shortest Cu–Cu distance is 2.85 Å.", "Formation energy: −0.983 eV per atom, from fcc Cu (space group Fm-3m), orthorhombic S₈ (space group Fddd) and O₂ molecules.", "Magnetism: ferrimagnetic, with no net moment. Its opposed Cu moments are equal, as in an antiferromagnet, and it counts as ferrimagnetic only because no symmetry relates their sites. Spins are parallel out to 2.85 Å, and opposed in all of the Cu1–Cu2 pairs at 3.02 Å and in none of the Cu1–Cu1 pairs at 3.16 Å. The moments within atomic spheres, whose radii are about 0.4 of each atom's shortest bond and so grow with it, are Cu1 0.68, Cu2 −0.66, O1 −0.04 μB.", "This is the lowest state found from 15 collinear starts. On the structure relaxed from parallel spins, rougher runs with fewer k-points give the states these energies in meV per Cu, by the share of pairs that are opposed: this order (none of Cu2–Cu2 at 2.88 Å, all of Cu1–Cu2 at 3.00 Å, none of Cu1–Cu1 at 4.71 Å and none of Cu2–Cu2 at 4.92 Å), −16.4; none of Cu2–Cu2 at 2.88 Å, half of Cu1–Cu2 at 3.00 Å, none of Cu1–Cu1 at 4.71 Å and all of Cu2–Cu2 at 4.92 Å, −15.0; none of Cu2–Cu2 at 2.88 Å, half of Cu1–Cu2 at 3.00 Å, none of Cu1–Cu1 at 4.71 Å and none of Cu2–Cu2 at 4.92 Å, −14.1; all of Cu2–Cu2 at 2.88 Å, half of Cu1–Cu2 at 3.00 Å, all of Cu1–Cu1 at 4.71 Å and all of Cu2–Cu2 at 4.92 Å, −12.2; parallel, 0. With each relaxed and with the full k-points, this state lies 17.8 meV per Cu below parallel spins. The list leaves out further states, from −13.4 up.", "Band gap (MS2): 0.96 eV, indirect, from Γ to the zone-boundary point k = (1, 0, 0). Both edges belong to the spin of the positive moments. The least direct gap within one spin is 1.08 eV, at the zone-boundary point k = (1, 0, 0). Here k is in the reciprocal axes of the conventional cell."]}, "run_times": {"this_calculation": ["VASP, MS2 single point, 6 runs (16 atoms, light settings): from 5.3 min (36 k-points, spin-polarised) to 13 min (48 k-points, spin-polarised) on 4 vCPUs, summing to 48 min.", "VASP, MS2 single point, 15 runs (spin-polarised): from 2.9 min (16 atoms, 48 k-points, light settings) to 23 min (32 atoms, 60 k-points) on 16 vCPUs, summing to 2.3 h.", "The learned potential PET-OMat, finite-difference Hessian to precondition DFT's relaxation, 4 runs: from 10 s (16 atoms) to 14 s (32 atoms) on 4 vCPUs (Intel Xeon), summing to 51 s.", "VASP, MS2 relaxation, 4 runs (spin-polarised): from 13 min (16 atoms, 48 k-points, 3 steps) to 28 min (32 atoms, 18 k-points, 4 steps) on 16 vCPUs, summing to 84 min.", "VASP, MS2 single point with band energies (16 atoms, 120 k-points, bands at 215 k-points, spin-polarised): 25 min on 16 vCPUs (Intel Xeon).", "Together these used 69 vCPU-hours."]}}